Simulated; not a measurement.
{"formula": "Na2BiInSe4", "space_group": "P2/m", "property": "Bader charges", "method": {"name": "r²SCAN+rVV10, with Bader's analysis of the density", "program": "our DFT code", "known_error": "In our tests on over 100 crystals, our DFT code's and VASP's mean charges of an element differed by 0.01 e in the median, and by about 0.3 e at most, in perchlorates, where our DFT code's match a calculation with all the electrons."}, "notes": ["A Bader charge is not an oxidation state: in a salt it's usually smaller, and in an alloy it also counts how the atoms share the space.", "Our own script averages the atoms' charges, and gives any maximum of the density on a bond between two like atoms of a non-metal or metalloid to those atoms.", "The values leave out spin–orbit coupling."], "caution": "The crystal's structure or ground state is in some doubt; see the notes after the results.", "structure": {"cell": {"a": 7.085, "b": 4.074, "c": 7.342, "beta": 108.65}, "sites": [["Na", "1a", 0, 0, 0], ["Na", "1e", 0.5, 0.5, 0], ["Bi", "1f", 0, 0.5, 0.5], ["In", "1g", 0.5, 0, 0.5], ["Se", "2m", 0.2595, 0, 0.737], ["Se", "2n", 0.2709, 0.5, 0.2724]], "relaxed_in": "r²SCAN+rVV10", "starting_structure": "a calculated one from the Alexandria database"}, "values": {"mean_charges_e": {"Na": 0.85, "Bi": 1.19, "In": 1.27, "Se": -1.04}, "mean_basin_volumes_Å3": {"Na": 9.7, "Bi": 22.8, "In": 17.1, "Se": 35.4}}, "ground_state": {"method": "r²SCAN+rVV10", "program": "our DFT code", "energy_above_hull_meV_per_atom": 14, "magnetic_order": "none"}, "notes_on_the_results": {"notes": ["The remaining notes are on the crystal's structure and ground state.", "Spin–orbit coupling narrows the gap in r²SCAN+rVV10 little, if at all. In our tests on such compounds of Pb, Bi or Po, that gap was typically 20 to 30% narrower than HSE06's, which may itself be too wide."]}, "run_times": {"this_property": ["Our DFT code, r²SCAN+rVV10 single point with Bader charges (8 atoms, 200 k-points): 27 s on 4 vCPUs (Intel Xeon)."]}}